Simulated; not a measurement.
{"material": "amorphous Si₀.₈La₀.₂O₁.₉ on Ge", "family": "amorphous insulators on silicon, germanium and other cubic channels", "design": {"channel": "Ge", "host": "Si", "guest": "La", "share": 0.2, "nitrogen": 0}, "what": "one periodic stack of amorphous Si₀.₈La₀.₂O₁.₉ and Ge(001), with two interfaces", "formula": "La10Ge88O111Si40", "method": "A stack is periodic, with two abrupt interfaces on Ge(001), and has no native oxide, interlayer, hydrogen or fixed charge. The insulator has just enough extra anions to take the electrons of the faces' cut bonds. The insulator was melted and quenched between the faces by the learned potential PET-MAD, with every mass set to 25 u, under restraints that keep the channel whole, its back bonds free of anions, the anions apart and the film unpolarised. Then r²SCAN relaxed it for up to about eight steps at one k-point, with the channel's inner planes held, and lined up the two sides by the potentials at their atoms. The insulator's edges are medians over 6 cells of the glass alone, which PET-MAD quenched and r²SCAN relaxed. They are from PBE0 with 1/ε∞ of exact exchange, in one snapshot of PET-MAD's zero-point and 300 K vibrations. The channel's edges are HSE06's at r²SCAN's lattice, with the valence edge raised as spin–orbit coupling raises r²SCAN's. The code is our DFT code, but for the channel's lattice and spin–orbit shift and the glass's ε∞, which are VASP's.", "check_against_measurements": {"summary": "This method failed its check, against internal photoemission from one group on 12 channels and photoemission from seven groups on silicon. Between channels, a change in the insulator's conduction edge over the channel's valence edge was 0.68 eV off (root mean square), where 0.5 was allowed and predicting no change gives 0.70. A change of insulator was 0.69 eV off for electrons, against 0.64, and 0.87 for holes, against 0.92. Without silica, both were about twice as far off as predicting no change. Against internal photoemission, the conduction edges of insulators other than silica lay 0.5 eV too low on silicon, on average, and 0.5 eV too high on germanium. Barriers for holes were 0.7 eV too high on average, and Al₂O₃'s and HfO₂'s on silicon 0.9 to 2.3 eV too high. Nine of the alloy channels weren't compared, SiGe among them. The channel's gap, which the barrier for electrons subtracts, is unchecked, as are the density, the permittivity and the bonds.", "properties": {}}, "caveats": ["The potential feels no long-range field, and it sets where the ions near the interface end up, and so the interface's dipole. Melting eight pairs again in r²SCAN moved their mean barriers by up to 0.7 eV, and the standard errors leave that out.", "A stack has a gap if r²SCAN gives it over 0.3 eV at its one k-point. The others are averaged in, and the mean is unsound if they are the majority.", "By our own rule, a cell is partly crystallised if its cations' strongest Bragg peak is over half a perfect crystal's. Glassy ones have 0.15 to 0.4 of it, and some lie between.", "The hybrid's gaps of these glasses can miss those of real films by about 2 eV either way. Silica's is 9.9 eV against a measured 8.9 (Afanas'ev and Stesmans, 2000)."], "this_stack": {"electron_barrier_ev": 5.096, "hole_barrier_ev": 2.455, "r2scan_gap_at_one_k_point_ev": 0.077}, "mean_of_all_stacks": {"electron_barrier_ev": 4.146, "hole_barrier_ev": 3.404, "percent_with_a_gap": 70.0}, "partly_crystallised": false, "strongest_bragg_peak_of_the_cations": 0.14, "mean_atom_of_the_channel_faces": {"bonds_to_insulator_anions": 1.938, "bonds_to_insulator_cations": 0.0, "bonds_along_the_face": 0.125, "share_with_under_four_bonds": 0.0}, "largest_force_left_ev_angstrom": 0.13, "quench_ps": 13.8, "structure_from_learned_potential": {"lattice_angstrom": [[11.361, 0.0, 0.0], [0.0, 11.361, 0.0], [0.0, 0.0, 33.997]], "sites_fractional": [["Ge", 0.982, 0.0149, 0.4108], ["Ge", 0.3081, 0.2837, 0.4193], ["Ge", 0.0023, 0.4785, 0.4221], ["Ge", 0.2542, 0.8437, 0.442], ["Ge", 0.5108, 0.9578, 0.4205], ["Ge", 0.7765, 0.2493, 0.4125], ["Ge", 0.4988, 0.5033, 0.4124], ["Ge", 0.773, 0.7674, 0.4122], ["Ge", 0.1463, 0.3736, 0.3783], ["Ge", 0.3978, 0.12, 0.3823], ["Ge", 0.1354, 0.8818, 0.3821], ["Ge", 0.3597, 0.6485, 0.3821], ["Ge", 0.6309, 0.3761, 0.3757], ["Ge", 0.8787, 0.133, 0.3641], ["Ge", 0.6253, 0.8616, 0.3697], ["Ge", 0.8895, 0.6181, 0.3777], ["Ge", 0.0146, 0.2619, 0.3326], ["Ge", 0.2571, 0.0072, 0.338], ["Ge", 0.0101, 0.7526, 0.337], ["Ge", 0.2596, 0.5094, 0.336], ["Ge", 0.5062, 0.2468, 0.3353], ["Ge", 0.7462, 0.9979, 0.3315], ["Ge", 0.4915, 0.7391, 0.3332], ["Ge", 0.755, 0.5028, 0.3348], ["Ge", 0.125, 0.125, 0.2924], ["Ge", 0.375, 0.375, 0.2924], ["Ge", 0.125, 0.625, 0.2924], ["Ge", 0.375, 0.875, 0.2924], ["Ge", 0.625, 0.125, 0.2924], ["Ge", 0.875, 0.375, 0.2924], ["Ge", 0.625, 0.625, 0.2924], ["Ge", 0.875, 0.875, 0.2924], ["Ge", 0.0, 0.0, 0.2506], ["Ge", 0.25, 0.25, 0.2506], ["Ge", 0.0, 0.5, 0.2506], ["Ge", 0.25, 0.75, 0.2506], ["Ge", 0.5, 0.0, 0.2506], ["Ge", 0.75, 0.25, 0.2506], ["Ge", 0.5, 0.5, 0.2506], ["Ge", 0.75, 0.75, 0.2506], ["Ge", 0.125, 0.375, 0.2089], ["Ge", 0.375, 0.125, 0.2089], ["Ge", 0.125, 0.875, 0.2089], ["Ge", 0.375, 0.625, 0.2089], ["Ge", 0.625, 0.375, 0.2089], ["Ge", 0.875, 0.125, 0.2089], ["Ge", 0.625, 0.875, 0.2089], ["Ge", 0.875, 0.625, 0.2089], ["Ge", 0.0, 0.25, 0.1671], ["Ge", 0.25, 0.0, 0.1671], ["Ge", 0.0, 0.75, 0.1671], ["Ge", 0.25, 0.5, 0.1671], ["Ge", 0.5, 0.25, 0.1671], ["Ge", 0.75, 0.0, 0.1671], ["Ge", 0.5, 0.75, 0.1671], ["Ge", 0.75, 0.5, 0.1671], ["Ge", 0.125, 0.125, 0.1253], ["Ge", 0.375, 0.375, 0.1253], ["Ge", 0.125, 0.625, 0.1253], ["Ge", 0.375, 0.875, 0.1253], ["Ge", 0.625, 0.125, 0.1253], ["Ge", 0.875, 0.375, 0.1253], ["Ge", 0.625, 0.625, 0.1253], ["Ge", 0.875, 0.875, 0.1253], ["Ge", 0.9978, 0.9979, 0.0839], ["Ge", 0.2584, 0.248, 0.0817], ["Ge", 0.9996, 0.4982, 0.0835], ["Ge", 0.2515, 0.7502, 0.0817], ["Ge", 0.4969, 0.0014, 0.0816], ["Ge", 0.7474, 0.2553, 0.0855], ["Ge", 0.4889, 0.504, 0.082], ["Ge", 0.7597, 0.7465, 0.084], ["Ge", 0.1338, 0.3803, 0.0431], ["Ge", 0.3748, 0.1238, 0.0348], ["Ge", 0.1207, 0.872, 0.0413], ["Ge", 0.3663, 0.6254, 0.0345], ["Ge", 0.6193, 0.3754, 0.045], ["Ge", 0.8728, 0.1315, 0.0466], ["Ge", 0.64, 0.8797, 0.046], ["Ge", 0.8802, 0.6218, 0.0395], ["Ge", 0.0121, 0.2426, 0.0072], ["Ge", 0.2106, 0.021, 0.9967], ["Ge", 0.0387, 0.7091, 0.9979], ["Ge", 0.1896, 0.5354, 0.9944], ["Ge", 0.5377, 0.2305, 0.9983], ["Ge", 0.7479, 0.0204, 0.0024], ["Ge", 0.5342, 0.7394, 0.006], ["Ge", 0.7221, 0.5169, 0.0036], ["O", 0.2549, 0.2726, 0.6361], ["O", 0.8909, 0.5469, 0.5743], ["O", 0.6546, 0.5433, 0.573], ["O", 0.0502, 0.9668, 0.5232], ["La", 0.8803, 0.9681, 0.8027], ["Si", 0.3358, 0.7468, 0.8756], ["O", 0.4534, 0.7706, 0.9018], ["O", 0.0635, 0.4208, 0.6956], ["La", 0.2023, 0.7533, 0.7537], ["O", 0.7767, 0.3534, 0.5567], ["O", 0.8668, 0.2088, 0.507], ["O", 0.1778, 0.479, 0.9446], ["O", 0.0016, 0.4874, 0.8351], ["O", 0.6403, 0.1218, 0.9838], ["O", 0.5747, 0.607, 0.7047], ["Si", 0.2085, 0.2591, 0.5064], ["O", 0.1636, 0.4715, 0.7771], ["O", 0.5796, 0.1681, 0.6199], ["Si", 0.7676, 0.7938, 0.8752], ["O", 0.3752, 0.8466, 0.6075], ["O", 0.9997, 0.7388, 0.9497], ["O", 0.2249, 0.9656, 0.4726], ["Si", 0.3381, 0.3839, 0.6471], ["Si", 0.2062, 0.3811, 0.9095], ["O", 0.1041, 0.8038, 0.5989], ["Si", 0.0511, 0.2053, 0.8673], ["O", 0.9024, 0.8255, 0.5565], ["Si", 0.7951, 0.2152, 0.5484], ["O", 0.8295, 0.3665, 0.7804], ["O", 0.8138, 0.7431, 0.7892], ["Si", 0.5368, 0.5849, 0.55], ["O", 0.9786, 0.0471, 0.7194], ["O", 0.1948, 0.9344, 0.7275], ["O", 0.4939, 0.2006, 0.8865], ["O", 0.5128, 0.313, 0.9555], ["O", 0.5158, 0.8455, 0.9692], ["O", 0.6281, 0.607, 0.7945], ["O", 0.7687, 0.5346, 0.5063], ["O", 0.2115, 0.7141, 0.4655], ["O", 0.7119, 0.3328, 0.8581], ["O", 0.4635, 0.4729, 0.5338], ["O", 0.4091, 0.8491, 0.4374], ["Si", 0.1244, 0.0501, 0.7192], ["O", 0.3653, 0.6217, 0.7316], ["Si", 0.9671, 0.832, 0.5996], ["O", 0.1352, 0.6313, 0.5328], ["O", 0.8385, 0.9232, 0.4254], ["O", 0.7009, 0.1042, 0.8707], ["O", 0.7408, 0.7253, 0.4608], ["O", 0.9576, 0.3441, 0.973], ["O", 0.8647, 0.715, 0.7138], ["O", 0.0682, 0.0083, 0.808], ["Si", 0.6707, 0.7413, 0.7956], ["O", 0.898, 0.7296, 0.6237], ["O", 0.3802, 0.6321, 0.8502], ["La", 0.0078, 0.9491, 0.9266], ["O", 0.7474, 0.4325, 0.9622], ["O", 0.2686, 0.353, 0.5357], ["O", 0.81, 0.5383, 0.6484], ["La", 0.0459, 0.6204, 0.8893], ["O", 0.577, 0.6628, 0.5123], ["O", 0.2056, 0.9379, 0.9553], ["O", 0.0496, 0.5557, 0.631], ["O", 0.7765, 0.1317, 0.783], ["O", 0.3101, 0.2928, 0.9224], ["O", 0.4658, 0.2472, 0.5557], ["Si", 0.0951, 0.6666, 0.4899], ["Si", 0.5523, 0.1466, 0.575], ["O", 0.8467, 0.2394, 0.7202], ["O", 0.6834, 0.8072, 0.9142], ["Si", 0.2039, 0.1426, 0.6344], ["O", 0.3233, 0.864, 0.8477], ["O", 0.0761, 0.3016, 0.4933], ["O", 0.0888, 0.3116, 0.8974], ["O", 0.6068, 0.7892, 0.6211], ["Si", 0.3596, 0.9697, 0.5842], ["Si", 0.4508, 0.3103, 0.9125], ["O", 0.9186, 0.161, 0.6549], ["O", 0.0054, 0.8213, 0.7651], ["O", 0.9929, 0.7717, 0.4867], ["Si", 0.3788, 0.49, 0.8538], ["O", 0.2778, 0.2313, 0.4663], ["Si", 0.9176, 0.7155, 0.7563], ["Si", 0.9556, 0.0994, 0.6146], ["Si", 0.7541, 0.9951, 0.4605], ["O", 0.2173, 0.7251, 0.8992], ["O", 0.8685, 0.8951, 0.8713], ["O", 0.4158, 0.6739, 0.6522], ["O", 0.9377, 0.9587, 0.6188], ["O", 0.611, 0.5375, 0.4476], ["O", 0.133, 0.6723, 0.82], ["O", 0.0836, 0.085, 0.8878], ["O", 0.8466, 0.9737, 0.968], ["La", 0.7938, 0.4951, 0.8355], ["O", 0.6699, 0.1486, 0.5463], ["O", 0.3046, 0.0596, 0.6156], ["O", 0.8149, 0.2474, 0.9219], ["Si", 0.5605, 0.0794, 0.8756], ["Si", 0.3832, 0.9613, 0.8198], ["O", 0.4676, 0.8181, 0.7071], ["O", 0.1223, 0.2261, 0.8253], ["O", 0.6693, 0.8064, 0.8387], ["Si", 0.0784, 0.5549, 0.8019], ["Si", 0.9107, 0.5834, 0.6208], ["O", 0.4634, 0.4343, 0.8894], ["O", 0.6181, 0.9531, 0.4602], ["O", 0.8351, 0.67, 0.8729], ["Si", 0.7757, 0.4944, 0.553], ["O", 0.2014, 0.1341, 0.528], ["O", 0.0057, 0.1136, 0.4516], ["Si", 0.5055, 0.9011, 0.7442], ["O", 0.1661, 0.1074, 0.6781], ["Si", 0.1211, 0.5322, 0.6752], ["O", 0.0437, 0.5519, 0.465], ["Si", 0.4766, 0.7496, 0.6164], ["Si", 0.8685, 0.1141, 0.6968], ["Si", 0.7606, 0.2558, 0.7608], ["O", 0.4328, 0.3565, 0.6804], ["O", 0.9735, 0.5877, 0.7684], ["O", 0.2956, 0.0699, 0.8112], ["O", 0.2737, 0.9304, 0.548], ["O", 0.4067, 0.3955, 0.4348], ["Si", 0.1878, 0.9967, 0.5175], ["O", 0.911, 0.2037, 0.8551], ["Si", 0.8596, 0.3749, 0.9388], ["La", 0.5026, 0.4677, 0.7551], ["O", 0.6243, 0.6268, 0.986], ["La", 0.5777, 0.1686, 0.6878], ["O", 0.4814, 0.0224, 0.5673], ["O", 0.4154, 0.433, 0.813], ["O", 0.7481, 0.0459, 0.6928], ["La", 0.7244, 0.711, 0.6714], ["O", 0.5391, 0.9882, 0.9112], ["O", 0.2449, 0.4596, 0.8717], ["O", 0.5147, 0.0323, 0.7298], ["Si", 0.781, 0.2237, 0.8756], ["O", 0.2492, 0.4962, 0.6546], ["O", 0.0978, 0.1306, 0.9839], ["O", 0.1356, 0.6547, 0.697], ["O", 0.4511, 0.6616, 0.5779], ["O", 0.7471, 0.1328, 0.447], ["La", 0.028, 0.3431, 0.7533], ["O", 0.1536, 0.1519, 0.7541], ["O", 0.6225, 0.8356, 0.7629], ["O", 0.0913, 0.1325, 0.6054], ["Si", 0.4516, 0.6765, 0.6994], ["Si", 0.5498, 0.8506, 0.9226], ["O", 0.4058, 0.8873, 0.7791], ["O", 0.3844, 0.4213, 0.602], ["Si", 0.6743, 0.6144, 0.4815], ["O", 0.8775, 0.1509, 0.5795], ["O", 0.9055, 0.3283, 0.4409], ["Si", 0.3963, 0.3687, 0.5579], ["Si", 0.9425, 0.8773, 0.5151], ["O", 0.8308, 0.9543, 0.498], ["O", 0.6302, 0.2935, 0.745], ["Si", 0.9646, 0.2334, 0.4748], ["La", 0.218, 0.6502, 0.5932], ["O", 0.9048, 0.4666, 0.9074], ["Si", 0.1629, 0.1077, 0.8009], ["O", 0.5036, 0.0202, 0.8365]]}, "structure_after_r2scan": {"lattice_angstrom": [[11.361, 0.0, 0.0], [0.0, 11.361, 0.0], [0.0, 0.0, 33.997]], "sites_fractional": [["Ge", 0.9666, 0.0196, 0.4103], ["Ge", 0.2962, 0.2848, 0.4192], ["Ge", 0.9899, 0.4839, 0.4234], ["Ge", 0.2352, 0.8509, 0.4432], ["Ge", 0.4943, 0.961, 0.4192], ["Ge", 0.7654, 0.2552, 0.4111], ["Ge", 0.4806, 0.505, 0.4102], ["Ge", 0.7611, 0.7715, 0.4128], ["Ge", 0.1353, 0.3783, 0.38], ["Ge", 0.3887, 0.1252, 0.3815], ["Ge", 0.1254, 0.889, 0.3823], ["Ge", 0.3491, 0.6485, 0.3793], ["Ge", 0.6217, 0.3814, 0.3751], ["Ge", 0.8682, 0.138, 0.3632], ["Ge", 0.6145, 0.8633, 0.3701], ["Ge", 0.8808, 0.6225, 0.3788], ["Ge", 0.0121, 0.2616, 0.3327], ["Ge", 0.2535, 0.0072, 0.3373], ["Ge", 0.0074, 0.7523, 0.3374], ["Ge", 0.2531, 0.5064, 0.335], ["Ge", 0.5036, 0.2467, 0.3347], ["Ge", 0.7417, 0.9951, 0.3313], ["Ge", 0.4873, 0.737, 0.3323], ["Ge", 0.7524, 0.503, 0.3347], ["Ge", 0.125, 0.125, 0.2924], ["Ge", 0.375, 0.375, 0.2924], ["Ge", 0.125, 0.625, 0.2924], ["Ge", 0.375, 0.875, 0.2924], ["Ge", 0.625, 0.125, 0.2924], ["Ge", 0.875, 0.375, 0.2924], ["Ge", 0.625, 0.625, 0.2924], ["Ge", 0.875, 0.875, 0.2924], ["Ge", 0.0, 0.0, 0.2506], ["Ge", 0.25, 0.25, 0.2506], ["Ge", 0.0, 0.5, 0.2506], ["Ge", 0.25, 0.75, 0.2506], ["Ge", 0.5, 0.0, 0.2506], ["Ge", 0.75, 0.25, 0.2506], ["Ge", 0.5, 0.5, 0.2506], ["Ge", 0.75, 0.75, 0.2506], ["Ge", 0.125, 0.375, 0.2089], ["Ge", 0.375, 0.125, 0.2089], ["Ge", 0.125, 0.875, 0.2089], ["Ge", 0.375, 0.625, 0.2089], ["Ge", 0.625, 0.375, 0.2089], ["Ge", 0.875, 0.125, 0.2089], ["Ge", 0.625, 0.875, 0.2089], ["Ge", 0.875, 0.625, 0.2089], ["Ge", 0.0, 0.25, 0.1671], ["Ge", 0.25, 0.0, 0.1671], ["Ge", 0.0, 0.75, 0.1671], ["Ge", 0.25, 0.5, 0.1671], ["Ge", 0.5, 0.25, 0.1671], ["Ge", 0.75, 0.0, 0.1671], ["Ge", 0.5, 0.75, 0.1671], ["Ge", 0.75, 0.5, 0.1671], ["Ge", 0.125, 0.125, 0.1253], ["Ge", 0.375, 0.375, 0.1253], ["Ge", 0.125, 0.625, 0.1253], ["Ge", 0.375, 0.875, 0.1253], ["Ge", 0.625, 0.125, 0.1253], ["Ge", 0.875, 0.375, 0.1253], ["Ge", 0.625, 0.625, 0.1253], ["Ge", 0.875, 0.875, 0.1253], ["Ge", 0.9933, 0.0028, 0.0843], ["Ge", 0.2554, 0.2501, 0.0818], ["Ge", 0.9957, 0.5007, 0.0848], ["Ge", 0.2478, 0.7536, 0.0819], ["Ge", 0.4954, 0.0032, 0.0819], ["Ge", 0.7441, 0.2566, 0.0856], ["Ge", 0.4845, 0.5065, 0.0823], ["Ge", 0.7539, 0.7509, 0.0847], ["Ge", 0.1266, 0.3821, 0.0442], ["Ge", 0.3701, 0.1229, 0.035], ["Ge", 0.1143, 0.8749, 0.0418], ["Ge", 0.3609, 0.6275, 0.0345], ["Ge", 0.6131, 0.3759, 0.0455], ["Ge", 0.8668, 0.131, 0.0454], ["Ge", 0.6379, 0.8846, 0.0452], ["Ge", 0.8723, 0.6232, 0.0419], ["Ge", 0.0044, 0.2477, 0.0076], ["Ge", 0.2001, 0.0259, 0.9965], ["Ge", 0.0276, 0.7111, 0.0011], ["Ge", 0.1775, 0.54, 0.9972], ["Ge", 0.5321, 0.2305, 0.998], ["Ge", 0.7465, 0.0198, 0.9989], ["Ge", 0.5268, 0.7458, 0.0067], ["Ge", 0.7124, 0.5223, 0.0055], ["O", 0.2099, 0.2773, 0.624], ["O", 0.8739, 0.5421, 0.5641], ["O", 0.6372, 0.5525, 0.5705], ["O", 0.0262, 0.9704, 0.5253], ["La", 0.8471, 0.9664, 0.7966], ["Si", 0.2923, 0.7667, 0.8785], ["O", 0.3958, 0.7891, 0.9113], ["O", 0.044, 0.4353, 0.6914], ["La", 0.1658, 0.7603, 0.7404], ["O", 0.7418, 0.3517, 0.5537], ["O", 0.8486, 0.2165, 0.505], ["O", 0.1494, 0.484, 0.9481], ["O", 0.967, 0.5356, 0.8321], ["O", 0.6335, 0.1212, 0.9839], ["O", 0.5345, 0.5944, 0.7075], ["Si", 0.194, 0.2586, 0.5048], ["O", 0.133, 0.457, 0.7836], ["O", 0.5606, 0.1749, 0.6159], ["Si", 0.734, 0.7981, 0.8726], ["O", 0.3638, 0.8545, 0.6105], ["O", 0.9766, 0.7332, 0.9541], ["O", 0.2056, 0.9638, 0.4768], ["Si", 0.3069, 0.373, 0.64], ["Si", 0.1799, 0.3861, 0.9129], ["O", 0.0625, 0.8155, 0.5999], ["Si", 0.0252, 0.2082, 0.8696], ["O", 0.8713, 0.8206, 0.5532], ["Si", 0.7728, 0.2152, 0.5461], ["O", 0.7989, 0.3761, 0.7795], ["O", 0.7829, 0.71, 0.784], ["Si", 0.5172, 0.5945, 0.5484], ["O", 0.9501, 0.0616, 0.7178], ["O", 0.1646, 0.9511, 0.725], ["O", 0.4647, 0.2153, 0.8865], ["O", 0.4963, 0.3146, 0.9566], ["O", 0.5085, 0.856, 0.9712], ["O", 0.587, 0.6018, 0.796], ["O", 0.7366, 0.5286, 0.5017], ["O", 0.1901, 0.7141, 0.4611], ["O", 0.6854, 0.3338, 0.8608], ["O", 0.4472, 0.4818, 0.5314], ["O", 0.3904, 0.8559, 0.4364], ["Si", 0.0953, 0.0682, 0.7182], ["O", 0.3169, 0.589, 0.7261], ["Si", 0.9232, 0.8273, 0.5984], ["O", 0.1203, 0.6535, 0.5326], ["O", 0.8231, 0.9294, 0.4241], ["O", 0.6694, 0.1066, 0.8739], ["O", 0.7287, 0.7319, 0.4615], ["O", 0.9388, 0.3429, 0.9736], ["O", 0.8241, 0.6877, 0.708], ["O", 0.0338, 0.0128, 0.8066], ["Si", 0.6411, 0.7313, 0.7915], ["O", 0.864, 0.7105, 0.6185], ["O", 0.3447, 0.6473, 0.8581], ["La", 0.0044, 0.9293, 0.9184], ["O", 0.7303, 0.4355, 0.9643], ["O", 0.2566, 0.3569, 0.5312], ["O", 0.8038, 0.4975, 0.6367], ["La", 0.0032, 0.6138, 0.8936], ["O", 0.5561, 0.6726, 0.5103], ["O", 0.1914, 0.9375, 0.9565], ["O", 0.0336, 0.5475, 0.6209], ["O", 0.7555, 0.1411, 0.7818], ["O", 0.2862, 0.302, 0.9267], ["O", 0.4548, 0.251, 0.5485], ["Si", 0.0771, 0.6756, 0.4893], ["Si", 0.5334, 0.15, 0.5713], ["O", 0.8195, 0.2539, 0.7181], ["O", 0.6363, 0.8209, 0.9073], ["Si", 0.1723, 0.144, 0.6328], ["O", 0.2976, 0.882, 0.8505], ["O", 0.0634, 0.304, 0.4906], ["O", 0.0646, 0.3157, 0.8994], ["O", 0.5904, 0.7799, 0.627], ["Si", 0.3391, 0.9763, 0.587], ["Si", 0.4256, 0.3205, 0.915], ["O", 0.8887, 0.1621, 0.652], ["O", 0.9562, 0.8256, 0.7552], ["O", 0.9763, 0.782, 0.484], ["Si", 0.3477, 0.5055, 0.8595], ["O", 0.2634, 0.2239, 0.4648], ["Si", 0.884, 0.7062, 0.7492], ["Si", 0.9215, 0.0904, 0.6132], ["Si", 0.7376, 0.0025, 0.4591], ["O", 0.1602, 0.7549, 0.8953], ["O", 0.842, 0.8917, 0.8687], ["O", 0.3923, 0.6692, 0.651], ["O", 0.8817, 0.9532, 0.6163], ["O", 0.5901, 0.5605, 0.4422], ["O", 0.1355, 0.6872, 0.8058], ["O", 0.065, 0.0899, 0.8903], ["O", 0.8439, 0.972, 0.9645], ["La", 0.7564, 0.4984, 0.8355], ["O", 0.6518, 0.141, 0.5428], ["O", 0.2838, 0.0631, 0.6194], ["O", 0.7836, 0.2454, 0.9254], ["Si", 0.5272, 0.0907, 0.8768], ["Si", 0.3547, 0.9729, 0.82], ["O", 0.4018, 0.7955, 0.7138], ["O", 0.0915, 0.2283, 0.8273], ["O", 0.6517, 0.8099, 0.832], ["Si", 0.0619, 0.5704, 0.7982], ["Si", 0.895, 0.5681, 0.6111], ["O", 0.4335, 0.4499, 0.895], ["O", 0.6022, 0.9597, 0.4581], ["O", 0.7924, 0.6697, 0.8769], ["Si", 0.7502, 0.4917, 0.5484], ["O", 0.1814, 0.1376, 0.5286], ["O", 0.9886, 0.116, 0.4513], ["Si", 0.4693, 0.8891, 0.7428], ["O", 0.1405, 0.1342, 0.6787], ["Si", 0.1027, 0.534, 0.6657], ["O", 0.0233, 0.556, 0.467], ["Si", 0.4597, 0.7506, 0.6181], ["Si", 0.8391, 0.1272, 0.6952], ["Si", 0.7331, 0.2636, 0.759], ["O", 0.3904, 0.3297, 0.6745], ["O", 0.9741, 0.5958, 0.7586], ["O", 0.2632, 0.077, 0.8097], ["O", 0.246, 0.9326, 0.5532], ["O", 0.3941, 0.3971, 0.4347], ["Si", 0.1644, 0.9985, 0.5212], ["O", 0.8844, 0.2052, 0.8594], ["Si", 0.8364, 0.3704, 0.9405], ["La", 0.4579, 0.458, 0.7588], ["O", 0.6193, 0.6344, 0.9873], ["La", 0.5405, 0.1657, 0.6848], ["O", 0.4547, 0.0288, 0.566], ["O", 0.3839, 0.4469, 0.8191], ["O", 0.7173, 0.0619, 0.6937], ["La", 0.6914, 0.64, 0.6651], ["O", 0.4944, 0.0027, 0.9127], ["O", 0.2138, 0.4703, 0.876], ["O", 0.4832, 0.0114, 0.7218], ["Si", 0.7528, 0.2238, 0.8785], ["O", 0.2308, 0.4933, 0.6474], ["O", 0.099, 0.1432, 0.9852], ["O", 0.1201, 0.6683, 0.6786], ["O", 0.4353, 0.6715, 0.5773], ["O", 0.7306, 0.1392, 0.4446], ["La", 0.9985, 0.3576, 0.7488], ["O", 0.1208, 0.164, 0.7547], ["O", 0.5901, 0.8213, 0.7582], ["O", 0.0623, 0.1014, 0.6062], ["Si", 0.4098, 0.658, 0.6994], ["Si", 0.5094, 0.8645, 0.9232], ["O", 0.3828, 0.8955, 0.7812], ["O", 0.3745, 0.4116, 0.5987], ["Si", 0.6519, 0.6229, 0.4794], ["O", 0.8593, 0.1555, 0.5768], ["O", 0.8935, 0.3329, 0.4392], ["Si", 0.3837, 0.3713, 0.5537], ["Si", 0.9209, 0.8807, 0.5143], ["O", 0.8133, 0.9626, 0.4965], ["O", 0.5999, 0.2943, 0.7441], ["Si", 0.9494, 0.2374, 0.4739], ["La", 0.195, 0.6792, 0.596], ["O", 0.8784, 0.4572, 0.9068], ["Si", 0.1288, 0.1137, 0.8008], ["O", 0.4737, 0.0353, 0.8368]]}, "definitions": "The barrier for holes is the channel's valence edge less the insulator's, and that for electrons is the insulator's conduction edge less the channel's. By our own rule, the glass's valence edge passes over one filled level for every 20 anions, which in oxides usually puts it 0.2 to 0.7 eV under the highest, and with nitrogen can put it further. Its conduction edge passes over up to as many empty levels that are spread over fewer than ten atoms.", "run_times": ["r²SCAN and HSE06 on the channel's crystal in our DFT code (8 atoms): 44 s on 16 vCPUs (Intel Xeon).", "melt, quench and vibrations of the glass with PET-MAD, 6 runs (116 atoms): 2,178 to 2,872 s each on 4 vCPUs (AMD EPYC).", "r²SCAN relaxation of the glass in our DFT code, 6 runs (116 atoms): 149 to 492 s each on 16 vCPUs (AMD EPYC).", "levels of the glass in our DFT code, once with HSE06 and twice with dielectric-dependent PBE0, 6 runs (116 atoms): 288 to 485 s each on 16 vCPUs (AMD EPYC, Intel Xeon).", "melt and quench of the insulator on the channel with PET-MAD, 10 runs (249 atoms): 640 to 3,905 s each on 16 vCPUs (AMD EPYC, Intel Xeon).", "r²SCAN relaxation of the stack in our DFT code, 10 runs (249 atoms): 284 to 682 s each on 16 vCPUs (AMD EPYC, Intel Xeon)."]}